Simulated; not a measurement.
{"formula": "CaIrZn3", "space_group": "Cmcm", "property": "orbital make-up of the electronic states", "method": {"name": "r²SCAN, with Löwdin's projections of the states", "program": "our DFT code", "known_error": "In our tests on 61 crystals, our DFT code and VASP agreed within 0.05 eV on a centre and 1 point on a share nine times in ten, but another choice of orbitals often changes a share by 10 to 60% of itself, and typically moves a centre by 0.1 eV, or by 0.3 for an early metal's d and 0.7 for a metal's p."}, "notes": ["Our DFT code projects the states on free atoms' orbitals, made orthogonal by Löwdin's method, and our own script averages over energy, so counts and shares are approximate.", "A shell's centre is the mean energy of the middle 80% of its filled states, over all its element's atoms, and its marks are the means around their 10% and 90% points. Its count includes its share of the bonds, so a formally empty shell has one too.", "In our tests against measurement (in arXiv:1505.05245 and arXiv:2007.11150), r²SCAN put the d states of Zn and Cd 1.6 to 3.2 eV too high.", "Energies are from the Fermi level, and states are counted down to −12 eV, or −17 for Zn 3d. A shell may have gaps between its marks, so its centre is a mean and needn't be a level. Weight in a distant band can pull a mark far out, and the centre too.", "Densities of states are of both spins, and are converged to about 5%, except beside narrow peaks and in dips. Those at the Fermi level are averaged over about 0.1 eV, so beside a steep edge they take in its tail.", "The empty d shell of Ca is projected on for the shares, and not for the counts.", "The d shell of Ca is wide enough to take in part of the neighbours' states, so its weight at the Fermi level can be too high.", "These states are calculated without spin–orbit coupling, which would split Ir 5d."], "caution": "Some of these results are doubtful; see the notes after them.", "structure": {"cell": {"a": 5.516, "b": 11.859, "c": 5.501}, "sites": [["Ca", "4c", 0, 0.401, 0.25], ["Ir", "4a", 0, 0, 0], ["Zn", "4c", 0, 0.8142, 0.25], ["Zn", "8g", 0.2398, 0.1427, 0.25]], "relaxed_in": "r²SCAN", "starting_structure": "a calculated one from the Alexandria database"}, "values": {"filled_shells": {"Ir 5d": {"electrons_per_atom": 8.6, "centre_eV": -2.55, "lower_mark_eV": -5.0, "upper_mark_eV": -0.6}, "Zn 3d": {"electrons_per_atom": 10.0, "centre_eV": -7.45, "lower_mark_eV": -7.9, "upper_mark_eV": -7.0}}, "states_at_the_fermi_level_per_eV_per_atom": 0.51, "mean_states_per_eV_per_atom_in_ranges_from_the_fermi_level": {"−1.5 to 0 eV": 0.48, "−0.3 to 0 eV": 0.56, "0 to 0.3 eV": 0.49, "0 to 1.5 eV": 0.46}, "shares_at_the_fermi_level_percent": {"Ir 5d": 35, "Ca 3d": 17, "Zn 3d": 2, "the rest": 46}, "states_at_the_fermi_level_per_eV_per_atom_of_its_element": {"Ca 3d": 0.43, "Ir 5d": 0.9, "Zn 3d": 0.013}}, "ground_state": {"method": "r²SCAN", "program": "our DFT code", "energy_above_hull_meV_per_atom": 100, "magnetic_order": "none"}, "notes_on_the_results": {"notes": ["Within 1.5 eV of the Fermi level the density of states, per eV and atom and averaged over about 0.1 eV, is highest (0.63) at −0.35 eV. Within 1.5 eV of the Fermi level it is lowest (0.30) at −1.45 eV.", "The rest of the states lies in shells that aren't named, such as most elements' outer s, or in no orbital, as between the atoms. At the Fermi level it is so large that the named shells are a poor description. Most metals' empty p shells aren't projected on, so their neighbours' counts and shares take in part of that weight.", "The remaining notes are on the crystal's structure and ground state.", "Another structure of this formula, one from OQMD in space group P4/nmm, lies 60 meV per atom below the crystal."]}, "run_times": {"this_property": ["Our DFT code, r²SCAN single point with density of states, 2 runs (10 atoms, 7×7×7 k-mesh, 2,028-point k-mesh for the density of states): 38 to 53 s each on 16 vCPUs (Intel Xeon).", "Of these, the runs added for the analysis of the shells (methods run: r²SCAN) used 10 vCPU-minutes.", "Of these, the runs added for the analysis of the Fermi level (methods run: r²SCAN) used 14 vCPU-minutes.", "A calculation may also rest on runs that weren't added for it."]}}